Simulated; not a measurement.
{"formula": "Ca2Pd4Sb3", "space_group": "Cmce", "property": "optical response and colour of a metal", "method": {"name": "r²SCAN", "program": "dft", "known_error": "In our tests on 21 metals, its reflectance near 633 nm missed the measured one by 4 percentage points in the median, but by 19 to 28 in copper, TiN and AuAl₂, and in an earlier test by 38 in VN."}, "notes": ["The spectrum is that of independent particles, without local fields or spin–orbit coupling. The free electrons' damping isn't calculated, but taken as 0.1 eV. The transitions between bands are smeared by 0.1 eV, and their lifetimes, which would smooth peaks and dips, are left out.", "A reflectance is a flat surface's at normal incidence, and the colour is that of its mirror reflection in daylight. They and ε are means over polarisations. The film is free-standing and has that mean ε, and the sunlight is AM1.5G. The sphere is far smaller than the wavelength, and a value for a range is a mean over photon energy.", "The lowest plasmon is taken as the first energy at which ε₁ rises through zero with an ε₂ under 2, or under 5 if that zero is sharp. The strongest peak of energy loss can lie far higher. Over 8 eV ε₁ often grazes zero, so the plasmon can be many eV wide, and another zero could have counted. Its energy hasn't been tested against measurement."], "structure": {"cell": {"a": 6.245, "b": 16.228, "c": 7.447}, "sites": [["Ca", "8f", 0, 0.1003, 0.4066], ["Pd", "8e", 0.25, 0.4282, 0.25], ["Pd", "8f", 0, 0.1691, 0.0113], ["Sb", "4a", 0, 0, 0], ["Sb", "8e", 0.25, 0.2584, 0.25]], "relaxed_in": "r²SCAN", "starting_structure": "a calculated one from the Alexandria database"}, "values": {"unscreened_plasma_energy_of_free_electrons_eV": 3.36, "least_unscreened_plasma_energy_over_polarisations_eV": 3.13, "polarisation_of_plasmon_and_onset": "along a", "lowest_plasmon_eV": 12.29, "interband_onset_eV": null, "reflectance_percent": {"450 nm": 40, "550 nm": 46, "633 nm": 52, "650 nm": 53}, "permittivity_at_633_nm": {"ε1": -3.0, "ε2": 11}, "interband_ε2": {"0.5 eV": 69, "0.75 eV": 57, "1 eV": 41, "1.25 eV": 23, "1.5 eV": 16, "2 eV": 11, "3 eV": 9.9, "5 eV": 7.9}, "plasmonic_quality_−ε1/ε2_at_633_nm": 0.27, "colour_CIELAB": {"L*": 74, "a*": 3, "b*": 7, "C*": 8}, "sunlight_absorbed_by_an_opaque_piece_percent": 42, "daylight_through_a_10_nm_film_percent": 41, "width_of_hyperbolic_range_eV": 0.0, "absorption_of_a_small_sphere_in_water_um2_per_um3": {"400 to 700 nm": 23, "700 to 1350 nm": 6.7}, "mean_interband_ε2_from_800_to_2500_nm": 39}, "ground_state": {"method": "r²SCAN", "program": "dft", "energy_above_hull_meV_per_atom": 67, "magnetic_order": "none"}, "notes_on_the_results": {"notes": ["The free electrons' plasma energy is 3.36 eV (3.7 along a, 3.3 along b and 3.1 along c). The plasmon is given for light polarised along a, where the crystal conducts best. That polarisation's ε₁ first rises through zero at 2.73 eV, but with an ε₂ of 8.8 that is too damped to count as a plasmon. The lowest zero that is sharp, or has little loss, is the plasmon at 12.29 eV.", "For light polarised along a, the ε₂ of the transitions between bands is already over 1 at 0.3 eV, the lowest energy that is looked at, so no onset is given. A clear window, in which it stays under 1 just above the plasmon, is looked for only where the plasmon lies under 5 eV.", "At 633 nm, by axis, ε is −6.6 + 10i along a, 2.6 + 12i along b and −4.9 + 11i along c. Depending on the polarisation, it reflects 60% along a, 41% along b and 55% along c, a contrast of 19 points.", "The absorption of a small sphere of it in water has no strong, clear peak between 0.5 and 5 eV, but rises to 54 μm² per μm³ by 5 eV. The sphere's plasmon needs ε₁ near −3.5 and a small ε₂.", "From 1.67 eV to 2.73 eV, ε₁ is negative for one polarisation and positive for another, and that is the widest of several such stretches. But to count as hyperbolic it has to be larger in size than ε₂ in both, and no such range is 0.05 eV wide. Within that stretch it comes nearest at 2.29 eV, where ε is −3.0 + 8.4i along a, 3.8 + 11i along b and −2.7 + 8.7i along c."]}, "run_times": {"this_property": ["r²SCAN single point with independent-particle optics (18 atoms, 160 k-points, 80-point k-mesh for the optics, 305 bands, k·p interpolation between the k-points): 2.1 min on 16 vCPUs (Intel Xeon)."]}}